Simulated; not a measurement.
{"formula": "Ta4SiC2As", "space_group": "P-6m2", "property": "relaxed structure and formation energy", "method": {"name": "r²SCAN", "program": "dft", "known_error": "On alloys and other crystals with few anions or none in our tests, it missed measured formation enthalpies by 0.05 eV per atom and volumes by 1.5% on average. Its competing phases and elements may have used any of our builds. Put on one zero, their energies agreed within 0.13 meV per atom in nine of ten, but about one magnetic run in fifty ended in another state."}, "notes": ["A learned potential took the relaxation's first steps, and DFT finished it. No distortion of lower symmetry was looked for, except any that an order of spins or orbitals brings, so the crystal may be unstable against one.", "The values with spin–orbit coupling rest on a further run, with no atom moved. All the others leave it out.", "The hull is built from a list of measured and predicted phases of these elements, in the same method. Most of those were relaxed by a learned potential and then loosely by DFT, which in a few left the potential's cell as it was.", "In our tests the cohesive energies of 22 transition metals missed by 0.4 eV per atom on average, and a compound carries its elements' errors in proportion.", "The states at the Fermi level are averaged over about 0.1 eV.", "A label such as Ta1 counts that element's sites, in the structure's order.", "Our list of phases has no other structure of this formula, so none was compared."], "structure": {"cell": {"a": 3.289, "c": 11.93}, "sites": [["Ta", "2g", 0, 0, 0.3449], ["Ta", "2h", "1/3", "2/3", 0.1527], ["Si", "1a", 0, 0, 0], ["C", "2i", "2/3", "1/3", 0.2494], ["As", "1d", "1/3", "2/3", 0.5]], "relaxed_in": "r²SCAN", "before_relaxation": {"source": "a calculated one from the Open Quantum Materials Database", "space_group": "P-6m2", "cell": {"a": 3.291, "c": 12.064}, "sites": [["Ta", "2g", 0, 0, 0.3444], ["Ta", "2h", "1/3", "2/3", 0.1529], ["Si", "1a", 0, 0, 0], ["C", "2i", "2/3", "1/3", 0.2492], ["As", "1d", "1/3", "2/3", 0.5]]}}, "values": {"formation_energy_eV_per_atom": -0.614, "energy_above_hull_meV_per_atom": 49, "cohesive_energy_eV_per_atom": 7.44, "band_gap_eV": 0.0, "states_at_fermi_level_per_eV_per_atom": 0.23, "unenhanced_sommerfeld_coefficient_mJ_per_K2_per_mol_of_atoms": 0.54, "density_g_per_cm3": 12.64, "volume_Å3_per_atom": 13.97, "magnetic_order": "none", "formation_energy_with_spin_orbit_eV_per_atom": -0.611, "band_gap_with_spin_orbit_eV": 0.0, "states_at_fermi_level_with_spin_orbit_per_eV_per_atom": 0.23, "dimensions_of_bonding": 3, "is_polar": false, "nearest_neighbours_Å": {"Ta–C": 2.21, "Ta–Si": 2.63, "Ta–As": 2.65}, "neighbours": {"Ta1": "3 C at 2.21 Å, 3 As at 2.65 Å and 9 Ta (3 at 2.98 and 6 at 3.29 Å) [TaC₃As₃ octahedron, angles 77 to 96°]", "Ta2": "3 C at 2.22 Å, 3 Si at 2.63 Å and 9 Ta (3 at 2.98 and 6 at 3.29 Å)", "Si": "6 Ta at 2.63 Å [trigonal prism]", "C": "6 Ta (3 at 2.21 and 3 at 2.22 Å)", "As": "6 Ta at 2.65 Å"}, "shortest_distances_of_other_pairs_Å": {"Si–Si": 3.29}, "lowest_mixture_of_other_formulas": [{"formula": "Ta6C5", "space_group": "P3_112", "share_of_atoms": 0.55, "formation_energy_eV_per_atom": -0.718, "structure_is_by_analogy": true}, {"formula": "TaSiAs", "space_group": "P4/nmm", "share_of_atoms": 0.24, "formation_energy_eV_per_atom": -0.547, "structure_is_from": "the Materials Project"}, {"formula": "Ta5Si3", "space_group": "I4/mcm", "share_of_atoms": 0.12, "formation_energy_eV_per_atom": -0.669, "structure_is_from": "the Materials Project"}, {"formula": "TaAs", "space_group": "I4_1md", "share_of_atoms": 0.09, "formation_energy_eV_per_atom": -0.636, "structure_is_from": "the Materials Project"}], "energy_above_that_mixture_meV_per_atom": 49}, "notes_on_the_results": {"notes": ["Through its 3 C and 3 As, Ta1 shares a face with 1 Ta, edges with 9 Ta, and corners with 9 Ta (Ta–C/As–Ta 138 to 180°). Through its 3 C, Ta2 shares edges with 3 Ta, and corners with 9 Ta (Ta–C–Ta 95 to 180°). That count leaves out Si.", "The formation energy is relative to bcc Ta, diamond Si, graphite and black As (not its usual form).", "No lower state came from starting with parallel spins."]}, "run_times": {"relaxation_and_ground_state": ["The learned potential PET-MAD, first guess at the structure, which DFT may not use (8 atoms): 9 s on 4 vCPUs (Intel Xeon).", "r²SCAN single point, 5 runs (8 atoms): from 10 s (363 k-points, light settings) to 18 s (1,125 k-points) on 4 vCPUs (AMD EPYC), summing to 66 s.", "r²SCAN relaxation (8 atoms, 484 k-points, 5 steps): 18 s on 4 vCPUs (AMD EPYC).", "r²SCAN relaxation (8 atoms, 1,125 k-points, 3 steps): 10 s on 16 vCPUs (AMD EPYC).", "r²SCAN single point with band energies (8 atoms, 576 k-points, bands at 184 k-points): 20 s on 4 vCPUs (AMD EPYC).", "r²SCAN single point with density of states (8 atoms, 243 k-points, 1,944-point k-mesh for the density of states): 19 s on 4 vCPUs (AMD EPYC).", "r²SCAN+SOC single point with density of states (8 atoms, 243 k-points, 1,944-point k-mesh for the density of states): 8 s on 16 vCPUs (AMD EPYC).", "Together these used 14 vCPU-minutes."]}}